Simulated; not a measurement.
{"formula": "K2Np3O8(TeO3)2", "space_group": "P-1", "property": "effective masses", "method": {"name": "r²SCAN without spin–orbit coupling or phonons, as the bare bands' conductivity masses, averaged over each edge's carriers at 300 K", "program": "The DFT code and BoltzTraP2 26.3.1"}, "notes": ["A carrier's mass is the harmonic mean over directions.", "The distance to the next band is the least at one k-point, among the states within 0.1 eV of the edge.", "The moments are held in their order, which a real crystal may have lost at 300 K. Another order, even of nearly the same energy, can halve or double a heavy mass.", "Values are capped at 50 mₑ. A heavier mass is only rough, and the interpolation's noise can make it far too light.", "In reality an actinide's 5f bands are much changed by spin–orbit coupling and by correlation, which are left out, so the figures for any edge that is made of them are only a rough guide.", "The remaining notes are on the crystal's structure and ground state.", "A partly filled 5f shell has several states in r²SCAN, and a calculation can end in one that is up to 0.1 eV per atom above the lowest, with another gap and another ranking of the magnetic orders.", "The ground state's moments on neptunium are the spins alone, without the orbital moments that spin–orbit coupling brings. The real moments on neptunium, and their order, may be quite different, or they may vanish.", "r²SCAN puts the filled 5f levels of neptunium too high and the empty ones too low, so the real gap may be much wider than r²SCAN's, as it was by 1.5 to 2 eV in our tests of three dioxides.", "With spin–orbit coupling a gap in r²SCAN is usually too narrow, so it needn't be nearer the real one than the gap without.", "r²SCAN can choose the wrong magnetic order, or give one to a crystal that really has none."], "caution": "Some of these results are doubtful; see the notes after them.", "values": {"electron_mass_mₑ": 17, "electron_masses_by_direction_mₑ": {"at 20° from [1−1−1]": 7.5, "at 4° from [111]": 22, "at 10° from [01−1]": "over 50"}, "electron_density_of_states_mass_mₑ": 14, "effective_density_of_conduction_states_at_300_K_per_cm3": 1.3e+21, "distance_to_the_next_conduction_band_of_its_spin_eV": 0.02, "hole_mass_mₑ": "over 50", "hole_masses_by_direction_mₑ": {"at 7° from [011]": "over 50", "at 19° from the normal to the bc plane": "over 50", "at 24° from [01−1]": "over 50"}, "hole_density_of_states_mass_mₑ": 23, "effective_density_of_valence_states_at_300_K_per_cm3": 2.8e+21, "distance_to_the_next_valence_band_of_its_spin_eV": 0.08}, "structure": {"cell": {"a": 6.944, "b": 6.858, "c": 7.999, "alpha": 103.85, "beta": 101.18, "gamma": 99.39}, "sites": [["K", "2i", 0.2925, 0.6044, 0.1638], ["Np", "1a", 0, 0, 0], ["Np", "2i", 0.403, 0.8309, 0.7645], ["Te", "2i", 0.1554, 0.3155, 0.4845], ["O", "2i", 0.037, 0.2295, 0.9266], ["O", "2i", 0.0345, 0.7997, 0.7352], ["O", "2i", 0.19, 0.5948, 0.4866], ["O", "2i", 0.3188, 0.9935, 0.029], ["O", "2i", 0.3652, 0.2695, 0.3742], ["O", "2i", 0.4001, 0.0493, 0.6798], ["O", "2i", 0.3951, 0.6046, 0.8432]], "relaxed_in": "r²SCAN", "starting_structure": "a guess, made by putting other elements into another crystal's structure, and relaxing or resizing it with learned potentials"}, "ground_state": {"method": "r²SCAN", "program": "dft", "energy_above_hull_meV_per_atom": 0, "magnetic_order": "antiferromagnetic"}, "notes_on_the_results": {"notes": ["Electrons: 7.47 mₑ at 20° from [1−1−1], 21.6 at 4° from [111] and 660 at 10° from [01−1], with a harmonic mean of 16.5. Their density-of-states mass, with all bands and valleys, is 13.7 mₑ. At the edge's own wavevector, the next band of its spin lies 0.14 eV higher. Among the states within 0.1 eV of the edge, that vertical distance falls to about 0.02 eV.", "Holes: 1800 mₑ at 7° from [011], 8900 at 19° from the normal to the bc plane and 19000 at 24° from [01−1], with a harmonic mean of 4100. Their density-of-states mass, with all bands and valleys, is 23.2 mₑ. At the edge's own wavevector, the next band of its spin lies 0.08 eV lower. Among the states within 0.1 eV of the edge, that vertical distance is no smaller.", "The gap of these bands, 1.14 eV, is well under HSE06's, 3.34, so their edges may be other states than the real ones, or have other shapes.", "The magnetic cell is twice as large as the crystal's primitive cell. That folds the bands, so the next band can be the same one, brought from another wavevector.", "The interpolation failed our checks on a uniform k-mesh of 80 points, so these masses are from one of 240, with any finer points near the band edges.", "The remaining notes are on the crystal's structure and ground state.", "The ground state's band edges weren't searched for again with spin–orbit coupling, so its gap with that may be too wide."], "on_the_method": {"known_error": "We have no test on magnets or on bands as narrow as its electrons' and holes', whose masses depend strongly on the functional, and whose real carriers often hop as small polarons."}}, "run_times": {"this_property": ["r²SCAN single point with band energies, 19 runs (42 atoms, 60 k-points, spin-polarised): from 2.0 min (bands at 2 k-points) to 17 min (bands at 262 k-points) on 16 vCPUs, summing to 3.1 h.", "BoltzTraP2, band interpolation and Boltzmann transport, 2 runs (42 atoms, 22 bands): 5 s (272 irreducible k-points) and 25 s (1,217 irreducible k-points) on 4 vCPUs (AMD EPYC).", "Together these used 50 vCPU-hours."]}}